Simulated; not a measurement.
{"formula": "K4Zr5O12", "space_group": "P-3m1", "property": "large polarons", "method": {"name": "r²SCAN, by Fröhlich's model and Feynman's solution of it, from the band masses, the Born charges and the vibrations at Γ", "program": "dft", "known_error": "In our tests on six simple semiconductors and halides, the electrons' coupling lay within 20% of the value that follows from measurements in five (listed by Devreese, arXiv:cond-mat/0004497) and was half of it in CuCl (whose measured phonon we took from memory), and holes, edges of d or f bands and compounds of Pb, Bi or Po weren't tested."}, "notes": ["Masses are in electron masses, at the polar phonons' energy from each band edge, and α is the Fröhlich coupling. The model leaves out short-range forces, which can trap a carrier whatever its α.", "The remaining notes are on the crystal's structure and ground state.", "The gap in r²SCAN is typically 20 to 30% too narrow, by our tests."], "caution": "Some of these results are doubtful; see the notes after them.", "structure": {"cell": {"a": 5.829, "c": 10.462}, "sites": [["K", "2c", 0, 0, 0.3213], ["K", "2d", "1/3", "2/3", 0.1127], ["Zr", "1a", 0, 0, 0], ["Zr", "2d", "1/3", "2/3", 0.4759], ["Zr", "2d", "1/3", "2/3", 0.7836], ["O", "6i", 0.165, 0.835, 0.8785], ["O", "6i", 0.4905, 0.5095, 0.6226]], "relaxed_in": "r²SCAN", "starting_structure": "a measured one from the Crystallography Open Database"}, "values": {"electron_frohlich_coupling": null, "electron_polaron_binding_meV": null, "electron_polaron_mass_m_e": null, "hole_frohlich_coupling": null, "hole_polaron_binding_meV": null, "hole_polaron_mass_m_e": null, "mean_longitudinal_polar_phonon_meV": null}, "ground_state": {"method": "r²SCAN", "program": "dft", "energy_above_hull_meV_per_atom": 0, "magnetic_order": "none"}, "notes_on_the_results": {"notes": ["A vibration at Γ is imaginary, at 39i cm⁻¹, so the crystal would distort. That vibration's kinetic energy is 100% O.", "ε∞ is 3.83. What follows is for the undistorted crystal, and leaves out any vibration that stays imaginary with the long wave's own field. By the others, 1/ε∞ − 1/ε₀, as a mean over directions, is 0.206. The longitudinal polar modes that screen most lie between 35 and 102 meV. Of all this, only ε∞ counts as a value.", "Electrons, at Γ: the conductivity mass is 1.5, and α uses ⟨√m⟩² = 1.5. Summed over the polar modes, α is 3.68, and with a mean phonon of 69 meV the length √(ħ/2mω) is 6.0 Å. The polaron is bound by 268 meV, and its mass is 3.5. None of these numbers for the electrons counts as a value, since the crystal would distort.", "Holes, at Γ: the conductivity mass is 1.9, and α uses ⟨√m⟩² = 2.4. Summed over the polar modes, α is 4.65, and with a mean phonon of 69 meV the length √(ħ/2mω) is 4.8 Å. The polaron is bound by 344 meV, and its mass is 12. With the band's anisotropy, the coupling is taken to add to the polaron's mass as α = 5.79 would in a round band. By direction and band, the masses run from about 1.4 to 12 or more, so one mass stands for them only roughly. The polaron's mass is unsure, since at so strong a coupling it rises steeply with any error in α, and the carrier may trap itself. None of these numbers for the holes counts as a value, since the crystal would distort."]}, "run_times": {"this_property": ["r²SCAN DFPT Γ-point phonons, permittivity and Born charges with their ground state (21 atoms, 36 k-points, further k-points of its own for the field's response): 5 s on one H100 GPU.", "r²SCAN single point with band energies (21 atoms, 36 k-points, bands at 56 k-points): 11 s on 16 vCPUs (Intel Xeon).", "Together these used 2.9 vCPU-minutes and 5 s of an H100."]}}